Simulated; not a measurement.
{"material": "amorphous Ge₂₃Se₄₂Te₃₅", "nominal_atomic_percent": {"Ge": 23.0, "Se": 42.0, "Te": 35.0}, "how_its_cells_were_made": "A learned potential (a NEP) cooled 6 melts of about 100 atoms (starting temperature 1200 K) at 0.7 K/ps, under 0.3 GPa, and another, PET-MAD, annealed them. VASP, in r²SCAN+rVV10 without spin, then relaxed each glass's atoms and volume at 0 K. The melts were cooled under a load, which was chosen to bring six trial glasses near their measured densities. So fast a quench leaves more disorder than a real glass has, and the composition may really crystallise or unmix.", "cell": "Number 3 of 6. One cell's values scatter about the glass's.", "atoms_in_the_cell": {"Ge": 23, "Se": 42, "Te": 35}, "structure": {"method": "A learned potential's quench, last relaxed in r²SCAN+rVV10 by our DFT code.", "cubic_cell_side_angstrom": 14.769, "positions_angstrom": {"Ge": [[2.08, 13.0, 12.17], [5.25, 8.07, 7.08], [9.25, 14.36, 11.98], [7.07, 2.25, 2.95], [8.27, 8.51, 9.38], [7.21, 11.19, 2.63], [8.73, 7.92, 2.65], [10.7, 14.76, 6.26], [14.13, 11.4, 4.19], [7.27, 5.22, 7.86], [5.36, 8.24, 0.96], [11.25, 9.09, 10.0], [7.41, 2.39, 13.75], [0.55, 14.54, 14.49], [9.25, 2.81, 5.99], [8.09, 14.21, 1.03], [5.05, 14.12, 2.81], [3.42, 4.65, 6.77], [12.24, 7.85, 13.36], [7.6, 13.51, 9.65], [3.53, 9.55, 13.02], [2.1, 9.78, 5.78], [11.17, 12.73, 9.38]], "Se": [[8.26, 9.72, 4.13], [0.88, 9.63, 3.75], [7.16, 6.93, 6.21], [7.51, 12.78, 11.93], [12.16, 14.5, 8.14], [4.29, 5.09, 4.51], [9.32, 9.61, 11.24], [11.35, 13.34, 11.71], [4.96, 1.5, 3.79], [11.48, 2.14, 5.45], [9.09, 12.14, 8.36], [12.7, 10.91, 9.44], [8.87, 12.02, 1.04], [9.52, 4.45, 7.64], [9.32, 8.86, 0.57], [5.53, 1.44, 12.79], [3.17, 7.39, 1.31], [0.09, 12.95, 5.87], [13.68, 12.18, 2.0], [5.19, 10.54, 1.6], [12.71, 7.51, 11.03], [6.53, 12.86, 4.17], [8.89, 0.74, 2.82], [5.81, 14.34, 0.56], [7.05, 3.59, 0.98], [4.28, 9.08, 5.14], [5.55, 8.27, 13.32], [5.81, 3.39, 7.6], [10.22, 8.25, 8.02], [0.58, 8.91, 7.39], [7.86, 3.93, 4.41], [3.8, 6.77, 8.28], [9.32, 0.77, 14.13], [12.22, 10.19, 13.81], [10.27, 6.78, 4.0], [8.44, 0.69, 6.66], [6.67, 6.75, 2.24], [0.49, 12.24, 13.76], [2.06, 0.54, 12.75], [8.69, 0.85, 10.05], [8.4, 3.93, 12.3], [3.47, 4.03, 10.72]], "Te": [[1.44, 12.93, 9.62], [1.77, 8.84, 11.25], [1.67, 2.09, 5.46], [3.43, 5.06, 13.02], [14.21, 6.65, 14.54], [6.32, 9.99, 8.52], [11.71, 3.07, 10.27], [1.2, 0.3, 2.21], [12.64, 1.51, 2.2], [2.53, 12.34, 6.12], [12.0, 10.16, 1.63], [0.36, 2.13, 8.0], [7.35, 6.25, 10.24], [5.69, 2.63, 10.37], [2.82, 12.88, 2.36], [13.97, 1.72, 11.08], [13.8, 7.55, 5.71], [2.11, 9.55, 0.44], [5.48, 13.63, 8.16], [3.83, 0.37, 9.68], [2.67, 10.44, 9.23], [12.96, 5.88, 7.77], [12.9, 0.65, 14.33], [11.19, 3.82, 1.66], [1.94, 6.08, 4.69], [11.87, 10.6, 5.22], [0.34, 3.9, 3.93], [9.91, 6.7, 13.91], [14.22, 4.28, 12.69], [12.27, 6.35, 2.23], [1.55, 3.54, 14.35], [11.03, 3.88, 12.91], [4.4, 11.92, 12.5], [0.54, 4.79, 8.65], [10.62, 12.93, 4.41]]}}, "density": {"method": "The volume that VASP's r²SCAN+rVV10 gave after the learned potential's quench.", "known_error": "It was about 4% under the measured density in 32 chalcogenide glasses and films.", "g_per_cm3": 4.87}, "thermal_conductivity": {"method": "Calculated by the harmonic theory of Allen and Feldman, in r²SCAN+rVV10 without spin, by our plane-wave PAW DFT code. That relaxed the cell's atoms again at its volume, to 0.003 eV/Å, and found its force constants by perturbation theory, at 300 eV and Γ. They were interpolated to 4×4×4 wavevectors, with the long-ranged forces of the Born charges. A mode's diffusivity sums its couplings to the others by the heat flux, and we gave that sum's delta function a Gaussian's standard deviation of 0.33 meV, which is four spacings of the lower half of the modes. The modes have Bose–Einstein statistics, and the structure is frozen at every temperature. Anharmonicity, the long free paths of sound waves, any electrons' heat and a film's interfaces are left out.", "known_error": "It usually reads low, and it failed its check on changes. For about 35 chalcogenide glasses and films at room temperature, it gave a median of about 0.75 of the measured value, and 0.6 to 1.15 for eight in ten. Most bulk selenides read about 0.7, as did Ge₂Sb₂Te₅, the best-measured film, while one laboratory's films and two Te-rich glasses mostly read high. It followed the changes among bulk Ge–Ga–Se glasses, but among like tellurides it did worse than assuming none. Other temperatures are unchecked, and many such glasses soften or crystallise below 600 K.", "at_300_k_w_per_m_k": 0.125, "along_x_y_and_z_at_300_k_w_per_m_k": [0.12, 0.137, 0.118], "by_temperature_w_per_m_k": {"100 K": 0.115, "150 K": 0.121, "200 K": 0.123, "250 K": 0.124, "300 K": 0.125, "400 K": 0.126, "500 K": 0.126, "600 K": 0.126}}, "dielectric_response": {"method": "Perturbation theory in r²SCAN+rVV10 by our DFT code, on one shifted k-point, with the ions' part from the harmonic modes at Γ. One soft mode can dominate that part in a cell.", "known_error": "These weren't checked against measurements, and defect levels in a quenched cell's gap can inflate them. In 99 chalcogenide cells the electronic constant was a median 6% above that of a method in VASP, and the static one 9%. In this cell, the program warned that the k-points may be too few for this response.", "electronic_dielectric_constant": 10.1, "static_dielectric_constant": 16.8, "mean_born_charges_e": {"Ge": 2.45, "Se": -1.38, "Te": 0.05}}, "run_times": ["r²SCAN+rVV10 relaxation, perturbation theory with a field and Allen–Feldman sums in our DFT code (100 atoms): 1,298 s on 16 vCPUs (AMD EPYC)."]}